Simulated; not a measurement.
{"formula": "RuIn3", "space_group": "P4_2/mnm", "property": "relaxed structure and ground state", "method": {"name": "PBE+D3", "program": "dft", "in_general": "The crystal is relaxed with density functional theory in a plane-wave PAW code, using PBE+D3, with spin. That is PBE, a GGA functional, with the D3(BJ) correction for dispersion forces. DFT starts from a learned potential's guess (PET-MAD or PET-OMat) where that lies near the starting structure, and from the starting structure too where the guess goes far. A few collinear magnetic orders are tried wherever a moment survives, and the relaxation keeps the starting symmetry unless such an order lowers it. All this is at 0 K, for perfectly ordered crystals, without zero-point energy, spin–orbit coupling or a Hubbard U."}, "values": {"volume_Å3_per_atom": 22.38, "density_g_per_cm3": 8.27, "formation_energy_eV_per_atom": -0.119, "band_gap_eV": 0.2, "least_direct_gap_eV": 0.59, "magnetic_order": "none"}, "structure": {"cell": {"a": 7.025, "c": 7.254}, "sites": [["Ru", "4f", 0.1542, 0.1542, 0], ["In", "4c", 0, 0.5, 0], ["In", "8j", 0.3442, 0.3442, 0.2617]], "relaxed_in": "PBE+D3", "starting_structure": "a calculated one from the Materials Project", "before_relaxation": {"space_group": "P4_2/mnm", "cell": {"a": 7.029, "c": 7.314}, "sites": [["Ru", "4f", 0.1559, 0.1559, 0], ["In", "4c", 0, 0.5, 0], ["In", "8j", 0.3447, 0.3447, 0.2635]]}}, "notes_on_the_results": {"notes": ["Relaxed RuIn₃: space group P4_2/mnm, 16 atoms in the primitive cell, 22.38 Å³ per atom, 8.27 g/cm³", "Neighbours: Ru has 8 In (2 at 2.66, 2 at 2.68 and 4 at 2.78 Å) and 1 Ru at 3.06 Å. In1 has 2 Ru at 2.66 Å (180° apart) and 8 In (4 at 3.17 and 4 at 3.26 Å). In2 has 3 Ru (1 at 2.68 and 2 at 2.78 Å) and 6 In at 3.10 to 3.46 Å.", "Formation energy: −0.119 eV per atom, from hcp Ru (space group P6_3/mmc) and fcc In (space group Fm-3m, not its usual form).", "Magnetism: no moments survive from a start with parallel spins.", "Band gap (PBE+D3): 0.20 eV, indirect, from a point near k = (0.44, 0.43, 0.5) to a point near k = (0, 0, 0.4). The least direct gap is 0.59 eV, at a point near k = (0.4, 0.4, 0). Here k is in the reciprocal axes of the conventional cell."]}, "run_times": {"this_calculation": ["PBE+D3 single point, 5 runs (16 atoms): from 7 s (36 k-points, light settings) to 13 s (128 k-points) on 4 vCPUs (AMD EPYC), summing to 52 s.", "PBE+D3 relaxation (16 atoms, 48 k-points, 5 steps): 15 s on 4 vCPUs (AMD EPYC).", "PBE+D3 single point with band energies (16 atoms, 108 k-points, bands at 60 k-points): 16 s on 16 vCPUs (AMD EPYC).", "PBE+D3 single point with band energies, 2 runs (16 atoms, 108 k-points): 9 s (bands at 10 k-points) and 11 s (bands at 20 k-points) on 4 vCPUs (AMD EPYC).", "s-dftd3, D3 dispersion energies at several volumes (16 atoms): 1 s on 4 vCPUs (Intel Xeon).", "Together these used 10 vCPU-minutes."]}}